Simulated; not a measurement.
{"formula": "SnTaTe2", "space_group": "P6_3/mmc", "property": "optical response and colour of a metal", "method": {"name": "r²SCAN+rVV10", "program": "dft", "known_error": "In our tests on 21 metals, its reflectance near 633 nm missed the measured one by 4 percentage points in the median, but by 19 to 28 in copper, TiN and AuAl₂, and in an earlier test by 38 in VN."}, "notes": ["The spectrum is that of independent particles, without local fields or spin–orbit coupling. The free electrons' damping isn't calculated, but taken as 0.1 eV. The transitions between bands are smeared by 0.1 eV, and their lifetimes, which would smooth peaks and dips, are left out.", "A reflectance is a flat surface's at normal incidence, and the colour is that of its mirror reflection in daylight. They and ε are means over polarisations. The film is free-standing and has that mean ε, and the sunlight is AM1.5G. The sphere is far smaller than the wavelength, and a value for a range is a mean over photon energy.", "The lowest plasmon is taken as the first energy at which ε₁ rises through zero with an ε₂ under 2, or under 5 if that zero is sharp. The strongest peak of energy loss can lie far higher. Over 8 eV ε₁ often grazes zero, so the plasmon can be many eV wide, and another zero could have counted. Its energy hasn't been tested against measurement."], "values": {"unscreened_plasma_energy_of_free_electrons_eV": 3.52, "least_unscreened_plasma_energy_over_polarisations_eV": 1.98, "polarisation_of_plasmon_and_onset": "across c", "lowest_plasmon_eV": 17.52, "interband_onset_eV": null, "reflectance_percent": {"450 nm": 40, "550 nm": 39, "633 nm": 46, "650 nm": 47}, "permittivity_at_633_nm": {"ε1": 5.9, "ε2": 15}, "interband_ε2": {"0.5 eV": 48, "0.75 eV": 21, "1 eV": 13, "1.25 eV": 8.5, "1.5 eV": 10, "2 eV": 14, "3 eV": 11, "5 eV": 10}, "colour_CIELAB": {"L*": 70, "a*": 4, "b*": 1, "C*": 4}, "sunlight_absorbed_by_an_opaque_piece_percent": 53, "daylight_through_a_10_nm_film_percent": 34, "width_of_hyperbolic_range_eV": 0.0, "absorption_of_a_small_sphere_in_water_um2_per_um3": {"400 to 700 nm": 14, "700 to 1350 nm": 6.9}, "mean_interband_ε2_from_800_to_2500_nm": 17}, "structure": {"cell": {"a": 3.612, "c": 19.801}, "sites": [["Sn", "2a", 0, 0, 0], ["Ta", "2c", "1/3", "2/3", 0.25], ["Te", "4e", 0, 0, 0.1582]], "relaxed_in": "r²SCAN+rVV10", "starting_structure": "a guess, made by putting other elements into another crystal's structure, and relaxing or resizing it with learned potentials"}, "ground_state": {"method": "r²SCAN+rVV10", "program": "dft", "energy_above_hull_meV_per_atom": 110, "magnetic_order": "none"}, "notes_on_the_results": {"notes": ["The free electrons' plasma energy is 3.52 eV (4.1 across c and 2.0 along c). The plasmon is given for light polarised across c, where the crystal conducts best. That polarisation's ε₁ first rises through zero at 1.38 eV, but with an ε₂ of 11 that is too damped to count as a plasmon. The lowest zero that is sharp, or has little loss, is the plasmon at 17.52 eV.", "Up to 8 eV, the mean ε₂ of the transitions between bands has local peaks of 49 at 0.5 eV, 15 at 1.8 eV and 19 at 3.9 eV. For light polarised across c, the ε₂ of the transitions between bands is already over 1 at 0.3 eV, the lowest energy that is looked at, so no onset is given. A clear window, in which it stays under 1 just above the plasmon, is looked for only where the plasmon lies under 5 eV.", "Between 0.5 and 5 eV, a small sphere of it in water absorbs with its most prominent peak at 3.36 eV, where its cross-section for each volume is 20 μm² per μm³ and ε is 3.8 + 9.0i for the polarisation that absorbs most. By 5 eV that cross-section has risen further, to 55. The sphere's plasmon needs ε₁ near −3.5 and a small ε₂.", "From 0.39 eV to 1.38 eV, ε₁ is negative for one polarisation and positive for another, and that is the widest of several such stretches. But to count as hyperbolic it has to be larger in size than ε₂ in both, and no such range is 0.05 eV wide. Within that stretch it comes nearest at 1.04 eV, where ε is −15 + 15i across c and 15 + 5.1i along c."]}, "run_times": {"this_property": ["r²SCAN+rVV10 single point with independent-particle optics (8 atoms, 432 k-points, 132 bands, k·p interpolation between the k-points): 47 s on 4 vCPUs (AMD EPYC)."]}}